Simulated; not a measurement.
{"formula": "Ca2Ir3Al9", "space_group": "Cmcm", "property": "vacancy", "of": {"defect": "Ir vacancy", "site": ["Ir", "4a", 0, 0, 0], "charge": 0}, "method": {"name": "r²SCAN supercell, relaxed in a fixed cell", "program": "dft", "known_error": "In 25 pure metals the vacancy's energy was 0.3 eV from the measured one on average and up to 1.1 eV off; no alloy or metallic compound was checked, and of magnetic compounds only two oxides, whose O vacancies were 0.3 and 0.9 eV too high."}, "notes": ["It is in a supercell of 84 atoms that repeats every 9.6 Å.", "In the compound the chemical potential of Ir is at most its element's, and wherever it is lower, the vacancy costs less by as much.", "An element's sites are numbered in the order in which the structure lists them.", "The values leave out spin–orbit coupling."], "values": {"formation_energy_with_its_atom_put_in_its_element_eV": 4.26, "the_same_with_no_atom_moved_eV": 4.4, "element_as": "fcc Ir (space group Fm-3m)", "change_of_net_moment_muB": 0.0}, "structure": {"cell": {"a": 12.945, "b": 7.586, "c": 9.606}, "sites": [["Ca", "8g", 0.161, 0.167, 0.25], ["Ir", "4a", 0, 0, 0], ["Ir", "8e", 0.3285, 0, 0], ["Al", "4c", 0, 0.8692, 0.25], ["Al", "8f", 0, 0.3345, 0.0438], ["Al", "8g", 0.1056, 0.5588, 0.25], ["Al", "16h", 0.1665, 0.1687, 0.5697]], "relaxed_in": "r²SCAN", "starting_structure": "a measured one from the Crystallography Open Database"}, "ground_state": {"method": "r²SCAN", "program": "dft", "energy_above_hull_meV_per_atom": 0, "magnetic_order": "none"}, "notes_on_the_results": {"notes": ["Of the sites that DFT relaxed, the cheapest is Ir1.", "Relaxing moves the nearest atoms: 8 Al by 0.05 Å outwards on average.", "A learned potential (PET-OMat) gave DFT its first guesses, and found no other low minimum by pushing the atoms around this vacancy. Also relaxed: Ir2, 0.08 eV higher (its largest move is Al's 0.09 Å)."]}, "run_times": {"this_property": ["The learned potential PET-OMat, relaxations of a supercell with a vacancy (83 atoms, 2 defect positions): 47 s on 16 vCPUs (Intel Xeon).", "r²SCAN relaxation in a fixed cell, 3 runs (16 k-points): from 30 s (84 atoms, 5 steps) to 50 s (83 atoms, 5 steps) on 16 vCPUs, summing to 1.9 min.", "r²SCAN single point, 9 runs: from 20 s (83 atoms, 16 k-points) to 2.2 min (83 atoms, 16 k-points, spin-polarised) on 16 vCPUs, summing to 10 min.", "r²SCAN single point (28 atoms, 48 k-points): 25 s on 4 vCPUs (Intel Xeon).", "Together these used 3.5 vCPU-hours.", "Its runs, timed or not, include those on the perfect crystal, but not any shared ones behind its element's energy."]}}